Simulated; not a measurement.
{"formula": "K8I3Br4Cl", "space_group": "R-3m", "property": "orbital make-up of the electronic states", "method": {"name": "r²SCAN+rVV10, with Löwdin's projections of the states", "program": "our DFT code", "known_error": "In our tests on 61 crystals, our DFT code and VASP agreed within 0.05 eV on a centre and 1 point on a share nine times in ten, but another choice of orbitals often changes a share by 10 to 60% of itself, and typically moves a centre by 0.1 eV, or by 0.3 for an early metal's d and 0.7 for a metal's p."}, "notes": ["Our DFT code projects the states on free atoms' orbitals, made orthogonal by Löwdin's method, and our own script averages over energy, so counts and shares are approximate.", "A shell's centre is the mean energy of the middle 80% of its filled states, over all its element's atoms, and its marks are the means around their 10% and 90% points. Its count includes its share of the bonds, so a formally empty shell has one too.", "Energies are from the valence-band top, and states are counted down to −17 eV. A shell may have gaps between its marks, so its centre is a mean and needn't be a level. Weight in a distant band can pull a mark far out, and the centre too.", "The shares of the highest filled and the lowest empty state are means over any states that are degenerate with them. Those within 0.3 eV can differ, since a flatter band nearby can outweigh that state.", "These states are calculated without spin–orbit coupling, which would split Br 4p and I 5p.", "The remaining notes are on the crystal's structure and ground state.", "The gap of a halide in r²SCAN+rVV10 is typically 25 to 35% too narrow, by our tests.", "With spin–orbit coupling a gap in r²SCAN+rVV10 is usually too narrow, so it needn't be nearer the real one than the gap without."], "caution": "Some of these results are doubtful; see the notes after them.", "values": {"filled_shells": {"K 3p": {"electrons_per_atom": 6.0, "centre_eV": -12.06, "lower_mark_eV": -12.2, "upper_mark_eV": -11.9}, "I 5p": {"electrons_per_atom": 5.7, "centre_eV": -0.5, "lower_mark_eV": -1.1, "upper_mark_eV": -0.1}, "Br 4p": {"electrons_per_atom": 5.8, "centre_eV": -1.09, "lower_mark_eV": -1.5, "upper_mark_eV": -0.6}, "Cl 3p": {"electrons_per_atom": 5.8, "centre_eV": -1.2, "lower_mark_eV": -1.5, "upper_mark_eV": -0.9}}, "shares_within_0.3_eV_of_the_valence_band_top_percent": {"I 5p": 85, "Br 4p": 14, "the rest": 1}, "shares_within_0.3_eV_of_the_conduction_band_bottom_percent": {"I 5p": 1, "Br 4p": 1, "the rest": 98}, "shares_of_the_highest_filled_state_percent": {"I 5p": 93, "Br 4p": 5, "Cl 3p": 1, "the rest": 1}, "shares_of_the_lowest_empty_state_percent": {"the rest": 100}}, "structure": {"cell": {"a": 9.461, "c": 23.163}, "sites": [["K", "6c", 0, 0, 0.2563], ["K", "18h", 0.16, 0.84, 0.5859], ["I", "9d", 0.5, 0, 0.5], ["Br", "3a", 0, 0, 0], ["Br", "9e", 0.5, 0, 0], ["Cl", "3b", 0, 0, 0.5]], "relaxed_in": "r²SCAN+rVV10", "starting_structure": "a calculated one from the Alexandria database"}, "ground_state": {"method": "r²SCAN+rVV10", "program": "our DFT code", "energy_above_hull_meV_per_atom": 16, "magnetic_order": "none"}, "notes_on_the_results": {"notes": ["The highest energy at which K 3p holds most of the states is −11.85 eV, and the next band begins 1.25 eV above that.", "The rest of the states lies in shells that aren't named, such as most elements' outer s, or in no orbital, as between the atoms. At the conduction-band bottom it is so large that the named shells are a poor description. Most metals' empty p shells aren't projected on, so their neighbours' counts and shares take in part of that weight."]}, "run_times": {"this_property": ["Our DFT code, r²SCAN+rVV10 single point with density of states (16 atoms, 4×4×4 k-mesh, 7×7×7 k-mesh for the density of states): 55 s on 16 vCPUs (Intel Xeon)."]}}